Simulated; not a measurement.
{"formula": "Ba3Zn3Ga", "space_group": "C2/m", "property": "plasma frequency and Fermi velocity", "method": {"name": "r²SCAN", "program": "The DFT code and BoltzTraP2 26.3.1", "known_error": "In our tests on 28 metals, its plasma frequencies missed the measured ones by 13% in the median and were mostly too high, most of all in the magnets Fe and FeSn, at 1.7 and 2.6 times the measured."}, "notes": ["BoltzTraP2 interpolated the bands from 1009 irreducible k-points. The sums over the Fermi surface are at 300 K, without spin–orbit coupling. The plasma frequency is Drude's, unscreened. All electrons are taken to have one mean free path λ, which isn't calculated. Correlations that make electrons heavier are left out."], "structure": {"cell": {"a": 12.541, "b": 4.513, "c": 16.541, "beta": 108.28}, "sites": [["Ba", "4i", 0.0223, 0, 0.3931], ["Ba", "4i", 0.1009, 0, 0.9225], ["Ba", "4i", 0.2603, 0, 0.2404], ["Zn", "4i", 0.3104, 0, 0.4653], ["Zn", "4i", 0.402, 0, 0.9159], ["Zn", "4i", 0.4409, 0, 0.7636], ["Ga", "4i", 0.2677, 0, 0.6104]], "relaxed_in": "r²SCAN", "starting_structure": "a calculated one from the Alexandria database"}, "values": {"plasma_frequency_eV": 2.29, "rms_fermi_velocity_1e5_m_per_s": 3.2, "resistivity_times_mean_free_path_1e-16_ohm_m2": 32.4, "lowest_plasma_frequency_eV": 1.53, "highest_plasma_frequency_eV": 2.92, "resistivity_times_mean_free_path_along_best_axis_1e-16_ohm_m2": 19.4, "resistivity_times_mean_free_path_along_worst_axis_1e-16_ohm_m2": 62.0}, "ground_state": {"method": "r²SCAN", "program": "dft", "energy_above_hull_meV_per_atom": 44, "magnetic_order": "none"}, "notes_on_the_results": {"notes": ["The plasma frequency is 2.92 eV along b, 2.19 at 17° from the normal to the ab plane and 1.53 at 17° from a, with a root mean square of 2.29. On their own k-mesh, these sums have 0.62 states per eV and atom at the Fermi level.", "The resistivity times λ is 19.4 × 10⁻¹⁶ Ω m² along b, 40.0 along [101] and 62.0 at 18° from [10−1], with a harmonic mean of 32.4."]}, "run_times": {"this_property": ["r²SCAN single point with band energies, 7 runs (14 atoms, 120 k-points): from 17 s (bands at 58 k-points) to 80 s (bands at 1,009 k-points) on 16 vCPUs (AMD EPYC), summing to 5.4 min.", "BoltzTraP2, band interpolation and Boltzmann transport, 4 runs (14 atoms, 9 bands): from 2 s (58 irreducible k-points) to 5 s (1,009 irreducible k-points) on 4 vCPUs (AMD EPYC), summing to 12 s.", "Together these used 87 vCPU-minutes."]}}